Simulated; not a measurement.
{"formula": "Ag2GaBO4", "space_group": "I-4", "property": "point defect", "of": {"defect": "Ga on Ag's site", "site": ["Ag", "2a", 0, 0, 0]}, "method": {"name": "r²SCAN supercell at one k-point, searched from several starting structures in PBEsol, relaxed in VASP, given its energies by single points in our DFT code, corrected for its size, and set against HSE06's band edges", "program": "VASP 6.6.1 for the supercells' structures, with our DFT code for their energies, our DFT code for the band edges and the permittivity, and pydefect 0.10.1 for the correction", "known_error": "This sort of defect wasn't checked systematically, but donors' levels deeper than 0.1 eV were 0.4 eV from measured ones on average, and anion vacancies' 0.6 eV; formation energies were 0.5 eV off for Schottky and Frenkel pairs, nearly all in halides, and a like calculation of neutral oxygen vacancies was 0.8 eV off. All those tests but the oxygen vacancies' had VASP's energies for the supercells, and not our DFT code's. The cells weren't relaxed again in our DFT code, which would usually change the energies only slightly."}, "notes": ["Only the nearest neighbours are listed, so longer bonds may be left out.", "The remaining notes are on the crystal's structure and ground state.", "r²SCAN puts Cu's and Ag's filled d levels too high, so such a compound's gap is typically 0.8 to 1.5 eV too narrow, and can close."], "caution": "Some of these results are doubtful; see the notes after them.", "values": {"host_band_gap_eV": 2.07, "stable_charges": [2, 1, 0], "further_charges_may_be_stable": true, "transition_levels": [{"charges": "+2/+1", "above_valence_band_eV": 1.93, "below_conduction_band_eV": 0.14, "kind": "shallow donor"}, {"charges": "+1/0", "above_valence_band_eV": 2.04, "below_conduction_band_eV": 0.04, "kind": "shallow donor"}], "formation_energy_with_fermi_level_at_valence_band_top_eV": {"+2": 0.47, "+1": 2.4, "0": 4.43}, "formation_energy_with_fermi_level_in_mid_gap_eV": 2.54, "growth_for_these_energies": {"chemical_potentials_from_elements_at_0_K_eV": {"Ga": -4.94, "Ag": -0.06}, "in_equilibrium_with": ["the phases into which the crystal would decompose, in its place", "solid Ag₃B₅O₉ from the Materials Project", "solid AgGaO₂ from the Materials Project", "solid Ag₃O from the Materials Project", "solid AgBO₂ from the Materials Project"]}}, "structure": {"cell": {"a": 4.894, "c": 7.507}, "sites": [["Ag", "2a", 0, 0, 0], ["Ag", "2c", 0, 0.5, 0.25], ["Ga", "2b", 0, 0, 0.5], ["B", "2d", 0, 0.5, 0.75], ["O", "8g", 0.1277, 0.2842, 0.6385]], "relaxed_in": "r²SCAN", "starting_structure": "a calculated one from the Alexandria database"}, "ground_state": {"method": "r²SCAN", "program": "our DFT code", "energy_above_hull_meV_per_atom": 77, "magnetic_order": "none"}, "notes_on_the_results": {"notes": ["Charges from +2 to 0 were calculated, in a supercell of 64 atoms whose images lie 9.8 Å apart. There, at one mean-value k-point, away from Γ, VASP relaxed eight defect structures with PBEsol, and then, with r²SCAN, the best at each charge that the defect held. A relaxation stops, often at its first step in the second functional, once it is predicted to gain under 4 meV more in the first or 8 meV in the second, and that gain is counted. One that runs out of steps may have up to 50 meV left. The size correction (after Kumagai and Oba) uses a static permittivity of 10.7 to 11.7 by axis. Of two sites it is on the one that is lowest at a charge of +2, by 0.77 eV in PBEsol. Its other charges were started only there, and on another site its levels may differ.", "Aligned by the mean electrostatic potential, HSE06's valence-band top lies 0.89 eV below r²SCAN's, and its conduction-band bottom 0.32 eV above r²SCAN's, whose gap is 0.87 eV with the supercell's settings. Unless it is said below, a deep level stays put while those edges move, so its depth changes by that edge's shift.", "The formation energies and levels are from single points in our DFT code with r²SCAN, at the same k-point, on the structures that VASP relaxed: the perfect cell's and the defect's at a charge of +2. The elements' energies are our DFT code's too, as the chemical potentials are. The structures, the spins, the orbitals that decide which states count and the band masses are VASP's. So are r²SCAN's own gap and band edges above.", "The level (+2/+1) is shallow: no deeper state of its electron was found by a search that began in PBEsol, and a hydrogen-like model with a calculated band mass of 0.32 free-electron masses binds it by roughly 0.14 eV. The level (+1/0) is shallow: no deeper state of its electron was found by a search that began in PBEsol, and a hydrogen-like model with a calculated band mass of 0.32 free-electron masses binds it by roughly 0.036 eV.", "At a charge of +2, it has 4 O at 1.97 Å, where Ag had 4 O at 2.35 Å.", "By these energies the crystal can't form from O₂ at 1000 K and 1 bar (−1.10 eV for O), so, of the growths that its competing phases allow, the one that needs the least of that gas is taken, whether or not it is the best. These energies put the crystal 77 meV per atom above its competing phases of other formulas, so it is taken as level with them, which narrows the chemical potentials' range or fixes them.", "No run was made at a negative charge, since the search stops where PBEsol shows no level of the defect's own for more electrons, so such a state isn't ruled out.", "No growth is in equilibrium with so unstable a crystal. Its own atoms' chemical potentials are on average 0.08 eV higher than those that are used, and one element's may be many times that, which would shift the formation energies, but not the levels."]}, "run_times": {"this_property": ["Our DFT code, r²SCAN single point, 3 runs: from 5 s (8 atoms, 5×5×5 k-mesh) to 24 s (64 atoms, 1 k-point) on 4 vCPUs (Intel Xeon), summing to 45 s.", "Our DFT code, HSE06 single point with band energies (8 atoms, 6×6×6 k-mesh, bands at 2 k-points): 30 s on 16 vCPUs (AMD EPYC).", "Our DFT code, r²SCAN single point with band energies (8 atoms, 6×6×6 k-mesh, bands at 4 k-points): 11 s on 4 vCPUs (Intel Xeon Platinum 8175M).", "Our DFT code, r²SCAN DFPT Γ-point phonons, permittivity and Born charges with their ground state (8 atoms, 245 k-points, further k-points of its own for the field's response): 1.9 min on 4 vCPUs (Intel Xeon 6975P-C).", "pydefect, finite-size charge corrections, 6 runs: 1 to 3 s each on 4 vCPUs, summing to 13 s.", "Its runs, timed or not, include those on the perfect crystal, and any on an element, but not those behind its hull of competing phases."]}}